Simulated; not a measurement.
{"formula": "C14H6Ag2N2O10U", "space_group": "P-1", "property": "Bader charges", "method": {"name": "r²SCAN+rVV10, with Bader's analysis of the density", "program": "our DFT code", "known_error": "In our tests on over 100 crystals, our DFT code's and VASP's mean charges of an element differed by 0.01 e in the median, and by about 0.3 e at most, in perchlorates, where our DFT code's match a calculation with all the electrons."}, "notes": ["Sites are numbered by element in the order of the structure's list, and are given only where an element's atoms differ by 0.05 e or more.", "A Bader charge is not an oxidation state: in a salt it's usually smaller, and in an alloy it also counts how the atoms share the space.", "Our own script averages the atoms' charges, and gives any maximum of the density on a bond between two like atoms of a non-metal or metalloid to those atoms.", "The values leave out spin–orbit coupling.", "The remaining notes are on the crystal's structure and ground state.", "r²SCAN+rVV10 puts Cu's and Ag's filled d levels too high, so such a compound's gap is typically 0.6 to 1.1 eV too narrow, and can close.", "With spin–orbit coupling a gap in r²SCAN+rVV10 is usually too narrow, so it needn't be nearer the real one than the gap without."], "caution": "The crystal's structure or ground state is in some doubt; see the notes after the results.", "values": {"mean_charges_e": {"Ag": 0.71, "U": 3.06, "C": 0.65, "O": -1.16, "N": -1.34, "H": 0.12}, "charges_of_unlike_sites_e": {"C1": 1.75, "C2": -0.01, "C3": 1.74, "C4": 0.55, "C5": -0.01, "C6": -0.01, "C7": 0.57, "C8": 1.74, "C9": -0.01, "C10": 1.73, "C11": 0.0, "C12": 0.53, "C13": 0.0, "C14": 0.55, "O1": -1.22, "O2": -1.24, "O3": -1.23, "O4": -1.23, "O5": -1.23, "O6": -0.9, "O7": -1.22, "O8": -1.23, "O9": -1.23, "O10": -0.91, "H1": 0.15, "H2": 0.12, "H3": 0.11, "H4": 0.13, "H5": 0.09, "H6": 0.13}, "mean_basin_volumes_Å3": {"Ag": 20.3, "U": 15.0, "C": 8.2, "O": 15.4, "N": 13.1, "H": 5.7}}, "structure": {"cell": {"a": 8.402, "b": 9.216, "c": 11.75, "alpha": 72.8, "beta": 69.38, "gamma": 67.28}, "sites": [["Ag", "2i", 0.014, 0.3681, 0.2163], ["Ag", "2i", 0.1165, 0.1046, 0.4147], ["U", "2i", 0.3769, 0.2286, 0.6783], ["C", "2i", 0.0378, 0.2907, 0.943], ["C", "2i", 0.0871, 0.0336, 0.1001], ["C", "2i", 0.1444, 0.5619, 0.5079], ["C", "2i", 0.1425, 0.1219, 0.9841], ["C", "2i", 0.2031, 0.8853, 0.1364], ["C", "2i", 0.2618, 0.5035, 0.2899], ["C", "2i", 0.2751, 0.4696, 0.41], ["C", "2i", 0.2872, 0.8152, 0.5908], ["C", "2i", 0.3695, 0.8301, 0.0546], ["C", "2i", 0.4101, 0.1199, 0.152], ["C", "2i", 0.4097, 0.4333, 0.2007], ["C", "2i", 0.4116, 0.9249, 0.9393], ["C", "2i", 0.4351, 0.6676, 0.7657], ["C", "2i", 0.44, 0.7047, 0.6414], ["O", "2i", 0.0265, 0.6868, 0.4794], ["O", "2i", 0.093, 0.6339, 0.9844], ["O", "2i", 0.1019, 0.3466, 0.8286], ["O", "2i", 0.1324, 0.8517, 0.6602], ["O", "2i", 0.1736, 0.5056, 0.6144], ["O", "2i", 0.2734, 0.1203, 0.641], ["O", "2i", 0.2894, 0.2372, 0.1175], ["O", "2i", 0.329, 0.8635, 0.4739], ["O", "2i", 0.397, 0.0307, 0.2587], ["O", "2i", 0.4835, 0.3313, 0.7183], ["N", "2i", 0.2996, 0.0675, 0.9036], ["N", "2i", 0.4168, 0.3602, 0.445], ["H", "2i", 0.0409, 0.916, 0.8377], ["H", "2i", 0.1392, 0.5863, 0.2681], ["H", "2i", 0.166, 0.8178, 0.2289], ["H", "2i", 0.3122, 0.7152, 0.8336], ["H", "2i", 0.4035, 0.4594, 0.1059], ["H", "2i", 0.4692, 0.7189, 0.0795]], "relaxed_in": "r²SCAN+rVV10", "starting_structure": "a measured one from the Crystallography Open Database"}, "ground_state": {"method": "r²SCAN+rVV10", "program": "our DFT code", "energy_above_hull_meV_per_atom": 204, "magnetic_order": "none"}, "notes_on_the_results": {"notes": ["The remaining notes are on the crystal's structure and ground state.", "The ground state's band edges weren't searched for again with spin–orbit coupling, so its gap with that may be too wide."]}, "run_times": {"this_property": ["Our DFT code, r²SCAN+rVV10 single point with Bader charges (70 atoms, 60 k-points): 1.8 min on 16 vCPUs (AMD EPYC)."]}}